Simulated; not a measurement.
{"property": "binding energies and charge levels of a defect pair", "host": "monoclinic ZrO₂", "formula": "ZrO2", "space_group": "P2_1/c", "defect": "C on a site of O next to La on a site of Zr", "symbol": "C_O–La_Zr", "method": "The defects' values and the gaps are calculated by DFT, and not measured. The main ones are the hybrid HSE06's, with PBE0's and r²SCAN's beside them where those were obtained. The program is the DFT code, a plane-wave PAW code, at 420 eV, with one mean-value k-point in each supercell. In every functional the cell is held at r²SCAN's lattice, and the host's sites and the distances between them are r²SCAN's. At each charge r²SCAN relaxed many starts in the small cell (sites, bonds made or broken, spins and random moves), and the best of those in the main cell. HSE06 then relaxed the best few at the charges that might be stable, with further starts where a carrier might settle on one atom. PBE0, whose gap is wider, relaxed HSE06's lowest states again. Charged cells have Kumagai and Oba's correction (Phys. Rev. B 89, 195205), by our own code, with the static permittivity. Band edges are the perfect crystal's in the same functional, a hybrid's from a coarse mesh plus r²SCAN's change to a fine one, and they aren't shifted to the measured gap. As a check of the size, r²SCAN's lowest structures were relaxed again in the large cell. There is no spin–orbit coupling, dispersion term or vibrational energy. Each run's spin is collinear and fixed. Open shells with no net spin were tried only on dangling bonds in a covalent crystal, or where some moments had turned over by themselves. Holes on separate anions were mostly tried only with parallel spins, so their net spin is undecided.", "known_error": "Against 60 measured levels of pairs, most of them in Si and none a deep one in an oxide, this method's HSE06 missed by 0.09 eV on average and by at most 0.42, so close levels or spins may be in the wrong order, and 14 of the 60 came out metastable or at or beyond a band's edge. Against 18 measured binding energies HSE06 missed by 0.21 eV on average and by at most 0.74, nearly always binding too strongly. Other functionals' values weren't checked against measurements. Levels in wide-gap oxides and nitrides are probably less sure, since they move with the share of exact exchange. The large cell moved about 95% of r²SCAN's levels and bindings by 0.09 eV or less, though it tends to move a layered host's further. Searching 61 defects again, with three times the random moves, found a lower state in HSE06 for 5 of them, by 0.2 to 0.5 eV, and at 7 of 183 stable charges.", "definitions": "The two parts are nearest neighbours of their kinds of site, and an interstitial lies beside its partner or on an atom beside it. A binding energy is the separate parts' energy less the pair's, so it's positive where they attract. At a fixed charge the parts share it in the cheapest way that their counted states allow, which may leave a hole (h⁺) or an electron (e⁻) to the crystal. At a given Fermi level each has its own stable charge, and electrons come and go at that level. A neutral defect is the lowest of its neutral state and its charged ones with their carriers given to the crystal, at the band's edge or self-trapped. Each charge has the lowest sites, shape and spin that were found for it, so a level may join states on unlike sites. Levels are thermodynamic. Stable charges, structures and unlabelled values are HSE06's. A level at or just beyond an edge is of a localised state, and may lie inside the real gap, above all where HSE06's is too narrow. Another functional's values are for the same charges, from its own valence band, and may lie outside its own gap. They're left out where no such state was obtained in it, or its lowest isn't counted. A state isn't counted if a carrier has over 30% of its weight spread on the far half of the atoms, so shallow, hydrogen-like levels are missing, and such a donor or acceptor shows as charged across the gap. Nor is one in which the host breaks down at an extreme charge, by joining its anions with more holes than the parts bring or by further atoms leaving their sites, though most that have a milder charge's shape do count, as do most pairs with v_O at +2. Such states weren't searched in full. A state's energy is its cell's less the perfect cell's, with its electrons exchanged at the valence band's top and no reservoir for its atoms. Its nearest atoms are in Å from its middle. An atom's moment is the spin in its share of the cell, which can be a neighbour's dangling bond's. A small v is a vacancy.", "notes_with_values_in_HSE06_unless_they_name_another_method": ["Some of these results are doubtful; see the notes after them."], "band_gap_eV": {"HSE06": 5.21, "PBE0": 5.97, "r2SCAN": 4.16}, "binding_energies": {"at_fixed_charge": [{"reaction": "C_O(+6) + La_Zr(-1) → C_O–La_Zr(+5)", "binding_eV": {"HSE06": 1.64, "PBE0": 1.67, "r2SCAN": 1.73, "r2SCAN_in_the_large_cell": 1.75}}, {"reaction": "C_O(+4) + La_Zr(-1) → C_O–La_Zr(+3)", "binding_eV": {"HSE06": 1.38, "PBE0": 1.38, "r2SCAN": 1.38, "r2SCAN_in_the_large_cell": 1.47}}, {"reaction": "C_O(+1) + La_Zr(-1) → C_O–La_Zr(0)", "binding_eV": {"HSE06": 0.89, "PBE0": 0.89, "r2SCAN": 0.77, "r2SCAN_in_the_large_cell": 0.78}}, {"reaction": "C_O(0) + La_Zr(-1) → C_O–La_Zr(-1)", "binding_eV": {"HSE06": 0.65, "PBE0": 0.65, "r2SCAN": 0.69, "r2SCAN_in_the_large_cell": 0.71}}, {"reaction": "C_O(-2) + La_Zr(-1) → C_O–La_Zr(-3)", "binding_eV": {"HSE06": -0.81, "PBE0": -0.81, "r2SCAN": -0.8, "r2SCAN_in_the_large_cell": -0.8}}], "by_fermi_level_in_HSE06": [{"fermi_level": "the host's own trapped hole's", "reaction": "C_O(+6) + La_Zr(+2) + 3 e⁻ → C_O–La_Zr(+5)", "doubt": "Undecided, since in HSE06 it would move by -0.9 eV with the rearranged states that aren't counted.", "binding_eV": {"HSE06": 0.79}}, {"fermi_level": "mid-gap", "reaction": "C_O(+3) + La_Zr(-1) → C_O–La_Zr(+3) + e⁻", "binding_eV": {"HSE06": 1.37}}, {"fermi_level": "the conduction band's bottom", "reaction": "C_O(-2) + La_Zr(-1) → C_O–La_Zr(-3)", "binding_eV": {"HSE06": -0.81}}], "between_neutral_defects_in_HSE06": {"binding_eV": {"HSE06": 3.16}, "with_their_carriers_in_the_crystal": []}, "further_apart_in_r2SCAN": {"charge": -3, "about": "Some pairings beyond nearest neighbours, on the nearest pair's kinds of site, each relaxed once at its spin, with no search. A negative energy means that it's bound more strongly.", "pairings": [{"sites_apart_Å": 3.88, "energy_above_the_nearest_pair_eV": {"r2SCAN": -0.59}}, {"sites_apart_Å": 4.05, "energy_above_the_nearest_pair_eV": {"r2SCAN": -0.45}}, {"sites_apart_Å": 4.27, "energy_above_the_nearest_pair_eV": {"r2SCAN": -0.42}}, {"sites_apart_Å": 4.4, "energy_above_the_nearest_pair_eV": {"r2SCAN": -0.46}}, {"sites_apart_Å": 4.47, "energy_above_the_nearest_pair_eV": {"r2SCAN": -0.39}}, {"sites_apart_Å": 4.52, "energy_above_the_nearest_pair_eV": {"r2SCAN": -0.25}}, {"sites_apart_Å": 4.63, "energy_above_the_nearest_pair_eV": {"r2SCAN": -0.44}}, {"sites_apart_Å": 4.94, "energy_above_the_nearest_pair_eV": {"r2SCAN": -0.57}}]}}, "stable_charges_in_HSE06": [5, 3, 0, -1, -3], "charge_transition_levels": [{"transition": "(+5/+3)", "above_valence_band_eV": {"HSE06": 2.6, "PBE0": 2.98, "r2SCAN": 1.78, "r2SCAN_in_the_large_cell": 1.77}, "below_conduction_band_in_HSE06_eV": 2.6}, {"transition": "(+3/0)", "above_valence_band_eV": {"HSE06": 3.0, "PBE0": 3.39, "r2SCAN": 2.25, "r2SCAN_in_the_large_cell": 2.26}, "below_conduction_band_in_HSE06_eV": 2.21}, {"transition": "(0/-1)", "above_valence_band_eV": {"HSE06": 3.25, "PBE0": 3.64, "r2SCAN": 2.53, "r2SCAN_in_the_large_cell": 2.53}, "below_conduction_band_in_HSE06_eV": 1.96}, {"transition": "(-1/-3)", "above_valence_band_eV": {"HSE06": 3.63, "PBE0": 4.02, "r2SCAN": 2.86, "r2SCAN_in_the_large_cell": 2.88}, "below_conduction_band_in_HSE06_eV": 1.57}], "levels_of_metastable_charges_between": [{"transition": "(+5/+4)", "above_valence_band_eV": {"HSE06": 3.04, "r2SCAN": 2.26}, "below_conduction_band_in_HSE06_eV": 2.17}, {"transition": "(+4/+3)", "above_valence_band_eV": {"HSE06": 2.17, "r2SCAN": 1.29}, "below_conduction_band_in_HSE06_eV": 3.04}, {"transition": "(+3/+2)", "above_valence_band_eV": {"HSE06": 3.12, "r2SCAN": 2.28}, "below_conduction_band_in_HSE06_eV": 2.09}, {"transition": "(+2/+1)", "above_valence_band_eV": {"HSE06": 2.95, "r2SCAN": 2.28}, "below_conduction_band_in_HSE06_eV": 2.25}, {"transition": "(+1/0)", "above_valence_band_eV": {"HSE06": 2.93, "r2SCAN": 2.19}, "below_conduction_band_in_HSE06_eV": 2.28}, {"transition": "(-1/-2)", "above_valence_band_eV": {"HSE06": 3.89, "r2SCAN": 3.02}, "below_conduction_band_in_HSE06_eV": 1.32}, {"transition": "(-2/-3)", "above_valence_band_eV": {"HSE06": 3.38, "r2SCAN": 2.69}, "below_conduction_band_in_HSE06_eV": 1.83}], "parts_alone": {"C_O": {"stable_charges_in_HSE06": [6, 4, 3, -2], "charge_transition_levels": [{"transition": "(+6/+4)", "above_valence_band_eV": {"HSE06": 2.47, "PBE0": 2.84, "r2SCAN": 1.6, "r2SCAN_in_the_large_cell": 1.63}, "below_conduction_band_in_HSE06_eV": 2.73}, {"transition": "(+4/+3)", "above_valence_band_eV": {"HSE06": 2.59, "PBE0": 2.96, "r2SCAN": 1.79, "r2SCAN_in_the_large_cell": 1.76}, "below_conduction_band_in_HSE06_eV": 2.61}, {"transition": "(+3/-2)", "above_valence_band_eV": {"HSE06": 2.95, "PBE0": 3.34, "r2SCAN": 2.2, "r2SCAN_in_the_large_cell": 2.21}, "below_conduction_band_in_HSE06_eV": 2.26}], "levels_of_metastable_charges_between": [{"transition": "(+6/+5)", "above_valence_band_eV": {"HSE06": 3.04, "PBE0": 3.4, "r2SCAN": 2.19, "r2SCAN_in_the_large_cell": 2.17}, "below_conduction_band_in_HSE06_eV": 2.17}, {"transition": "(+5/+4)", "above_valence_band_eV": {"HSE06": 1.91, "PBE0": 2.28, "r2SCAN": 1.02, "r2SCAN_in_the_large_cell": 1.08}, "below_conduction_band_in_HSE06_eV": 3.3}, {"transition": "(+3/+2)", "above_valence_band_eV": {"HSE06": 3.04, "PBE0": 3.44, "r2SCAN": 2.27, "r2SCAN_in_the_large_cell": 2.24}, "below_conduction_band_in_HSE06_eV": 2.17}, {"transition": "(+2/+1)", "above_valence_band_eV": {"HSE06": 2.88, "PBE0": 3.27, "r2SCAN": 2.08, "r2SCAN_in_the_large_cell": 2.09}, "below_conduction_band_in_HSE06_eV": 2.32}, {"transition": "(+1/0)", "above_valence_band_eV": {"HSE06": 3.0, "PBE0": 3.4, "r2SCAN": 2.45, "r2SCAN_in_the_large_cell": 2.46}, "below_conduction_band_in_HSE06_eV": 2.2}, {"transition": "(0/-1)", "above_valence_band_eV": {"HSE06": 3.06, "PBE0": 3.43, "r2SCAN": 2.12, "r2SCAN_in_the_large_cell": 2.12}, "below_conduction_band_in_HSE06_eV": 2.15}, {"transition": "(-1/-2)", "above_valence_band_eV": {"HSE06": 2.76, "PBE0": 3.15, "r2SCAN": 2.1, "r2SCAN_in_the_large_cell": 2.12}, "below_conduction_band_in_HSE06_eV": 2.45}]}, "La_Zr": {"stable_charges_in_HSE06": [2, 1, 0, -1], "charge_transition_levels": [{"transition": "(+2/+1)", "above_valence_band_eV": {"HSE06": 0.28, "PBE0": 0.66}, "below_conduction_band_in_HSE06_eV": 4.93}, {"transition": "(+1/0)", "above_valence_band_eV": {"HSE06": 0.36, "PBE0": 0.74, "r2SCAN": -0.12, "r2SCAN_in_the_large_cell": -0.11}, "below_conduction_band_in_HSE06_eV": 4.85}, {"transition": "(0/-1)", "above_valence_band_eV": {"HSE06": 0.73, "PBE0": 1.11, "r2SCAN": 0.16, "r2SCAN_in_the_large_cell": 0.18}, "below_conduction_band_in_HSE06_eV": 4.47}]}}, "states": [{"method": "HSE06", "charge": 5, "stable_for_fermi_levels_eV": [0.0, 2.6], "net_spin_μB": 0, "structure": "One O lies between the sites, with 1 C at 1.27 Å, 1 Zr at 2.14 Å, 3 O at 2.21 to 2.62 Å and 1 La at 3.05 Å. One C lies between the sites, with 3 O at 1.27 to 1.28 Å and 1 Zr at 2.52 Å. One La lies on a 7-fold site of Zr, with 7 O at 2.22 to 3.05 Å. A 3-fold site of O is empty, 1.61 Å from the O, 2.32 Å from the C and 4.62 Å from the La. A 3-fold site of O is empty, 1.49 Å from the O, 2.38 Å from the C and 2.12 Å from the La. The two empty sites are 2.85 Å apart.", "energy_eV": {"HSE06": -1759.257}, "of_which_Kumagai_Oba_correction_eV": 2.307, "nearest_atoms": ["O -0.23 -0.51 -0.05", "C -0.21 -0.17 -1.27", "La 1.09 2.21 0.34", "O -0.28 -1.04 -2.21", "O 0.12 1.01 -1.62", "Zr -2.18 -0.51 0.84", "O -0.90 3.09 -0.09", "O 1.96 3.66 1.83", "Zr 1.33 -3.23 0.31", "Zr -1.49 -2.96 -1.97", "O -2.75 -1.69 -0.83", "O 2.34 3.71 -0.96", "Zr 0.77 -0.23 3.06", "O 2.15 0.88 1.99", "O 0.33 -3.65 -1.52", "O -0.99 -1.22 2.35", "O 2.76 0.91 -0.87", "Zr 1.98 -0.13 -2.52", "O -2.53 0.92 -0.70", "O -0.48 1.32 3.50", "O -0.11 -4.49 1.00", "O 2.27 -1.62 -0.98", "O 1.78 -1.71 1.68", "O -2.45 -4.31 -0.74", "O -2.03 1.04 -3.34"]}, {"method": "HSE06", "charge": 4, "stable_for_fermi_levels_eV": null, "net_spin_μB": 1, "structure": "One O lies between the sites, with 1 C at 1.31 Å, 1 Zr at 2.11 Å, 3 O at 2.30 to 2.62 Å and 1 La at 2.94 Å. One C lies between the sites, with 3 O at 1.31 to 1.34 Å and 1 Zr at 2.25 Å. One La lies on a 7-fold site of Zr, with 7 O at 2.23 to 2.94 Å. A 3-fold site of O is empty, 1.67 Å from the O, 2.40 Å from the C and 4.57 Å from the La. A 3-fold site of O is empty, 1.43 Å from the O, 2.39 Å from the C and 2.09 Å from the La. The two empty sites are 2.85 Å apart. Its largest moments, in μB, are 0.41 on C, 0.19 on Zr and 0.10 on O.", "energy_eV": {"HSE06": -1756.22}, "of_which_Kumagai_Oba_correction_eV": 1.504}, {"method": "HSE06", "charge": 3, "stable_for_fermi_levels_eV": [2.6, 3.0], "net_spin_μB": 0, "structure": "One C lies between the sites, with 2 O at 1.30 Å and 2 Zr at 2.46 to 2.63 Å. One La lies on a 7-fold site of Zr, with 6 O at 2.22 to 2.47 Å. A 3-fold site of O is empty, 2.28 Å from the C and 2.14 Å from the La. Those two atoms are 3.13 Å apart.", "energy_eV": {"HSE06": -1754.052}, "of_which_Kumagai_Oba_correction_eV": 0.898, "nearest_atoms": ["C -0.61 -0.96 -1.24", "La 0.88 1.33 0.31", "O -0.48 -1.86 -2.16", "O -0.08 0.16 -1.65", "O -1.12 2.19 -0.13", "O 1.74 2.76 1.78", "Zr -2.16 -1.54 0.58", "O 2.11 2.81 -1.02", "O -1.19 -1.98 2.40", "O 1.95 0.00 1.94", "Zr 0.57 -1.13 3.03", "O -2.77 0.03 -0.79", "O 2.54 0.00 -0.90", "O -0.95 -3.18 0.06", "Zr 1.69 -1.04 -2.52", "O -0.64 0.49 3.46", "O -2.24 0.14 -3.41", "O 1.54 -2.58 1.63", "O -3.06 0.07 1.83"], "next_state_found": {"method": "HSE06", "higher_by_eV": {"HSE06": 0.53}, "net_spin_μB": 0, "structure": "One C lies between the sites, with 2 O at 1.29 to 1.31 Å and 3 Zr at 2.45 to 2.74 Å. One La lies on a 7-fold site of Zr, with 6 O at 2.23 to 2.41 Å. A 3-fold site of O is empty, 1.49 Å from the C and 2.03 Å from the La. Those two atoms are 3.11 Å apart. Of the host's other atoms, these have drawn apart: Zr–O from 2.26 to 3.04 Å."}}, {"method": "HSE06", "charge": 2, "stable_for_fermi_levels_eV": null, "net_spin_μB": 1, "structure": "One C lies between the sites, with 2 O at 1.37 to 1.40 Å and 2 Zr at 2.40 to 2.46 Å. One La lies on a 7-fold site of Zr, with 6 O at 2.23 to 2.46 Å. A 3-fold site of O is empty, 2.19 Å from the C and 2.08 Å from the La. Those two atoms are 2.91 Å apart. Its largest moments, in μB, are 0.53 on C, 0.10 on O, 0.10 on O and 0.10 on Zr.", "energy_eV": {"HSE06": -1750.934}, "of_which_Kumagai_Oba_correction_eV": 0.448}, {"method": "HSE06", "charge": 1, "stable_for_fermi_levels_eV": null, "net_spin_μB": 0, "structure": "One C lies between the sites, with 2 O at 1.45 to 1.52 Å, 3 Zr at 2.17 to 2.49 Å and 1 La at 2.76 Å. One La lies on a 7-fold site of Zr, with 6 O at 2.25 to 2.49 Å and 1 C at 2.76 Å. A 3-fold site of O is empty, 1.27 Å from the C and 1.84 Å from the La. Those two atoms are 2.76 Å apart.", "energy_eV": {"HSE06": -1747.979}, "of_which_Kumagai_Oba_correction_eV": 0.138}, {"method": "HSE06", "charge": 0, "stable_for_fermi_levels_eV": [3.0, 3.25], "net_spin_μB": 1, "structure": "One C lies 0.86 Å from a 4-fold site of O, with 1 O at 1.38 Å, 3 Zr at 2.14 to 2.55 Å and 1 La at 2.57 Å. One La lies on a 7-fold site of Zr, with 6 O at 2.26 to 2.46 Å and 1 C at 2.57 Å. Those two atoms are 2.57 Å apart. Its largest moments, in μB, are 0.57 on C and 0.19 on O.", "energy_eV": {"HSE06": -1745.054}, "of_which_Kumagai_Oba_correction_eV": 0, "nearest_atoms": ["C -0.71 -0.74 -0.78", "La 0.71 0.74 0.78", "O -1.93 -1.04 -1.34", "Zr -1.66 -1.91 0.75", "Zr -1.01 0.70 -2.38", "O 2.62 -0.32 1.35", "O 1.99 2.54 0.12", "O -0.93 2.07 1.96", "O 1.56 1.60 2.90", "O -0.50 -0.81 2.26", "O -0.43 2.12 -0.91", "Zr 1.15 -2.19 -1.74", "O -0.41 -3.35 -0.69", "O 0.53 -0.64 -3.20", "O -2.77 -0.28 1.28"], "next_state_found": {"method": "HSE06", "higher_by_eV": {"HSE06": 0.12}, "net_spin_μB": 1, "structure": "One C lies 0.77 Å from a 3-fold site of O, with 1 O at 1.43 Å, 2 Zr at 2.16 to 2.28 Å and 1 La at 2.80 Å. One La lies on a 7-fold site of Zr, with 6 O at 2.25 to 2.47 Å and 1 C at 2.80 Å. Those two atoms are 2.80 Å apart. Its largest moments, in μB, are 0.69 on C."}}, {"method": "HSE06", "charge": -1, "stable_for_fermi_levels_eV": [3.25, 3.63], "net_spin_μB": 0, "structure": "One C lies 0.76 Å from a 4-fold site of O, with 1 O at 1.52 Å, 3 Zr at 2.09 to 2.37 Å and 1 La at 2.49 Å. One La lies on a 7-fold site of Zr, with 6 O at 2.27 to 2.47 Å and 1 C at 2.49 Å. Those two atoms are 2.49 Å apart.", "energy_eV": {"HSE06": -1741.804}, "of_which_Kumagai_Oba_correction_eV": 0.014, "nearest_atoms": ["C -0.65 -0.74 -0.76", "La 0.65 0.74 0.76", "O -1.95 -1.17 -1.41", "Zr -1.67 -1.83 0.71", "Zr -1.08 0.67 -2.31", "O 2.58 -0.31 1.34", "O 1.94 2.55 0.12", "Zr 1.02 -2.13 -1.72", "O -0.98 2.08 1.97", "O -0.54 -0.79 2.27", "O -0.47 2.16 -0.90", "O 1.50 1.59 2.92", "O -0.45 -3.41 -0.69", "O 0.49 -0.62 -3.23"], "next_state_found": {"method": "HSE06", "higher_by_eV": {"HSE06": 0.27}, "net_spin_μB": 0, "structure": "One C lies between the sites, with 1 O at 1.56 Å, 3 Zr at 2.10 to 2.46 Å and 1 La at 2.59 Å. One La lies 0.37 Å from a 7-fold site of Zr, with 6 O at 2.24 to 2.57 Å and 1 C at 2.59 Å. A 3-fold site of O is empty, 1.03 Å from the C and 1.71 Å from the La. Those two atoms are 2.59 Å apart."}}, {"method": "HSE06", "charge": -2, "stable_for_fermi_levels_eV": null, "net_spin_μB": 1, "structure": "One C lies on a 4-fold site of O, with 3 Zr at 2.18 to 2.23 Å, 1 La at 2.34 Å and 3 O at 2.65 to 2.83 Å. One La lies on a 7-fold site of Zr, with 6 O at 2.27 to 2.47 Å and 1 C at 2.34 Å. Those two atoms are 2.34 Å apart. Its largest moments, in μB, are 0.70 on C.", "energy_eV": {"HSE06": -1737.916}, "of_which_Kumagai_Oba_correction_eV": 0.174}, {"method": "HSE06", "charge": -3, "stable_for_fermi_levels_eV": [3.63, 5.21], "net_spin_μB": 0, "structure": "One C lies on a 4-fold site of O, with 3 Zr at 2.06 to 2.13 Å, 1 La at 2.39 Å and 2 O at 2.60 to 2.65 Å. One La lies on a 7-fold site of Zr, with 6 O at 2.27 to 2.47 Å and 1 C at 2.39 Å. Those two atoms are 2.39 Å apart.", "energy_eV": {"HSE06": -1734.538}, "of_which_Kumagai_Oba_correction_eV": 0.493, "nearest_atoms": ["C -0.63 0.79 0.64", "La 0.63 -0.79 -0.64", "Zr 0.11 2.13 2.01", "Zr -2.05 -0.38 1.59", "Zr -1.67 1.73 -0.97", "O 2.60 0.24 -0.21", "O 1.81 -2.64 -1.37", "O -0.21 0.73 -2.21", "O 1.47 -1.64 1.47", "O -1.08 -2.15 0.49", "O -0.62 -2.03 -2.37", "O -3.01 0.28 -0.27", "O -1.03 3.39 0.36", "O -0.98 0.61 3.36"], "next_state_found": {"method": "HSE06", "higher_by_eV": {"HSE06": 0.04}, "net_spin_μB": 0, "structure": "One C lies on a 4-fold site of O, with 3 Zr at 2.09 to 2.13 Å, 1 La at 2.38 Å and 2 O at 2.69 Å. One La lies on a 7-fold site of Zr, with 6 O at 2.29 to 2.46 Å and 1 C at 2.38 Å. Those two atoms are 2.38 Å apart."}}], "search": {"charges_tried": [-5, -4, -3, -2, -1, 0, 1, 2, 3, 4, 5, 6, 7], "r2SCAN_relaxations_in_the_small_cell": 735, "r2SCAN_relaxations_in_the_main_cell": 88, "HSE06_relaxations": 36}, "host_crystal": {"lattice": "relaxed in r²SCAN", "primitive_cell_Å": ["5.1540 0.0000 -0.0098", "0.0000 5.2256 0.0000", "-0.8618 0.0000 5.2606"], "atoms_Å": ["Zr 0.9036 0.2201 1.5249", "Zr 3.3885 5.0055 3.7259", "Zr 3.8195 2.8328 1.0956", "Zr 0.4727 2.3927 4.1552", "O -0.1904 3.8812 2.7459", "O 4.4826 1.3444 2.5049", "O 4.0516 1.2684 5.1352", "O 0.2405 3.9572 0.1156", "O 1.6574 0.8734 3.4432", "O 2.6348 4.3522 1.8076", "O 2.2039 3.4861 4.4379", "O 2.0883 1.7394 0.8129"], "static_permittivity_in_r2SCAN_xx_yy_zz": [22.5, 21.0, 16.8], "supercells": {"small": {"atoms": 72, "nearest_image_Å": 9.6}, "main": {"atoms": 144, "nearest_image_Å": 12.5, "matrix": [[-1, -2, -1], [1, -2, 1], [-2, 1, 1]], "k_point": [0.23, -0.23, 0.208]}, "large": {"atoms": 288, "nearest_image_Å": 16}}}, "notes_on_the_results": {"notes_with_values_in_HSE06_unless_they_name_another_method": ["C_O–La_Zr(+5) has more of the host's atoms off their sites than at -3, so its further carriers may be held by the rearranged host as much as by the defect.", "C_O–La_Zr(+5) fits a point charge poorly, so its correction may be off by 0.2 eV, by a rough estimate.", "C_O(+6) has a charge correction of 2.8 eV, so its energy is less sure.", "C_O(+6) fits a point charge poorly, so its correction may be off by 0.2 eV, by a rough estimate.", "C_O(+4) has more of the host's atoms off their sites than at -2, so its further carriers may be held by the rearranged host as much as by the defect.", "La_Zr(+1) has a state in which atoms of the host have joined or left their sites to take the further holes, which isn't counted. It would lie under the less positive charges for a Fermi level below 1.02 eV. The state that is given lies 0.96 eV above it.", "La_Zr(+2) has a state in which atoms of the host have joined or left their sites to take the further holes, which isn't counted. It would lie under the less positive charges for a Fermi level below 0.73 eV. The state that is given lies 0.82 eV above it.", "In HSE06 the host traps a hole by itself, 0.17 eV from the band's edge, so a further one that a defect holds no more than 0.05 eV deeper isn't counted."]}, "run_times": ["search of many r²SCAN relaxations, four at a time, in the small cell, 16 runs (72 atoms): 648 to 1,777 s each on 16 vCPUs (AMD EPYC).", "r²SCAN relaxation, in the main cell, 97 runs: 39 to 347 s each on 8 vCPUs (AMD EPYC, Intel Xeon).", "HSE06 band edges, in the primitive cell (12 atoms): 15 s on 32 vCPUs (AMD EPYC).", "r²SCAN band edges, in the primitive cell, 2 runs (12 atoms): 4 to 33 s each on 32 vCPUs (AMD EPYC).", "HSE06 relaxation, in the main cell, 37 runs: 7 to 21 s each on one H100.", "r²SCAN relaxation, in the large cell, 6 runs: 4 to 10 s each on one H100.", "PBE0 relaxation, in the main cell, 6 runs: 6 to 8 s each on one H100.", "PBE0 band edges, in the primitive cell (12 atoms): 13 s on 32 vCPUs (AMD EPYC)."]}